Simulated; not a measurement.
{"formula": "LiTlZrBr6", "space_group": "P-31c", "property": "electric field gradients and quadrupole couplings", "method": {"name": "r²SCAN+rVV10", "program": "dft", "known_error": "In our tests on 74 crystals, 83 quadrupole couplings of various elements lay typically 10% from the measured ones, and within 25% four times in five, though small ones can be far off."}, "notes": ["The gradients are for atoms at rest. Vzz is the tensor's principal value of largest size. A coupling is the size of eQVzz/h, for the isotope's tabulated quadrupole moment Q (Stone, IAEA, INDC(NDS)-0833, 2021).", "Spin–orbit coupling is left out, which can move the gradients at and beside Tl. In our tests it moved some heavy elements' by next to nothing, and Bi's in Bi₂Se₃ by over half.", "We haven't compared a gradient at Tl with measurement, so the known error doesn't cover it.", "The remaining notes are on the crystal's structure and ground state.", "The gap of a halide in r²SCAN+rVV10 is typically 25 to 35% too narrow, by our tests."], "values": {"sites": {"Li": {"Vzz_1e21_V_per_m2": 0.0}, "Tl": {"Vzz_1e21_V_per_m2": -1.91, "asymmetry": 0.0}, "Zr": {"Vzz_1e21_V_per_m2": -0.71, "asymmetry": 0.0, "isotope": "91Zr", "quadrupole_coupling_size_MHz": 3.01, "highest_NQR_line_MHz": 0.903}, "Br": {"Vzz_1e21_V_per_m2": 13.7, "asymmetry": 0.31, "Vzz_axis": "towards a neighbouring Zr", "isotope": "79Br", "quadrupole_coupling_size_MHz": 102, "highest_NQR_line_MHz": 52.0}}}, "structure": {"cell": {"a": 6.957, "c": 13.778}, "sites": [["Li", "2c", "1/3", "2/3", 0.25], ["Tl", "2b", 0, 0, 0], ["Zr", "2d", "2/3", "1/3", 0.25], ["Br", "12i", 0.0083, 0.3797, 0.6385]], "relaxed_in": "r²SCAN+rVV10", "starting_structure": "a calculated one from the Alexandria database"}, "ground_state": {"method": "r²SCAN+rVV10", "program": "dft", "energy_above_hull_meV_per_atom": 41, "magnetic_order": "none"}, "notes_on_the_results": {"notes": ["By Löwdin's projections, Br's p orbital along the axis of Vzz holds 1.70 electrons, and the two across it 1.85 each on average. These counts move charge from anions to cations, so they compare only between sites with like neighbours, and to about 0.03 electron. In our tests an imbalance of under 0.2 electron followed the gradient poorly.", "At Li, Vzz is under 0.005 in size, and is counted as zero."]}, "run_times": {"this_property": ["r²SCAN+rVV10 single point with electric field gradients (18 atoms, 75 k-points): 10 s on 16 vCPUs (Intel Xeon).", "r²SCAN+rVV10 single point (18 atoms, 75 k-points): 13 s on 16 vCPUs (Intel Xeon).", "Together these used 6.1 vCPU-minutes."]}}